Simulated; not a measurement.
{"formula": "Gd2Ti4O11", "space_group": "C2/c", "property": "band gap and magnetic moments under pressure", "method": {"name": "r²SCAN, from cells of slightly less and more volume with the shape and atoms relaxed, at 0 K", "program": "dft", "known_error": "In our tests of r²SCAN on nine mostly stiff crystals without moments, the gap's dE/d ln V was on average 1.0 eV from the measured one and its dE/dP 7 meV per GPa, though a soft crystal's error per GPa can be many times that, and those tests say nothing of a magnet's slopes."}, "notes": ["The remaining notes are on the crystal's structure and ground state.", "In a wide-gap oxide of Ti, V, Nb, Ta, Mo or W, the gap in r²SCAN is typically 0 to 15% below the measured edge of absorption, by our tests.", "r²SCAN can choose the wrong magnetic order, or give one to a crystal that really has none."], "caution": "Some of these results are doubtful; see the notes after them.", "structure": {"cell": {"a": 13.386, "b": 5.061, "c": 12.589, "beta": 108.85}, "sites": [["Gd", "8f", 0.1976, 0.0071, 0.0939], ["Ti", "8f", 0.0306, 0.4474, 0.9027], ["Ti", "8f", 0.1123, 0.0592, 0.3096], ["O", "4e", 0, 0.3472, 0.25], ["O", "8f", 0.0462, 0.1395, 0.6671], ["O", "8f", 0.0688, 0.347, 0.0564], ["O", "8f", 0.1401, 0.2748, 0.4416], ["O", "8f", 0.1607, 0.2325, 0.9025], ["O", "8f", 0.2212, 0.1764, 0.2757]], "relaxed_in": "r²SCAN", "starting_structure": "a guess, made by putting other elements into another crystal's structure, and relaxing or resizing it with learned potentials"}, "values": {"gap_slope_with_pressure_meV_per_GPa": null, "gap_slope_with_log_volume_eV": null, "least_direct_gap_slope_with_log_volume_eV": null, "log_moment_slope_with_log_volume": 0.02, "hydrostatic_bulk_modulus_GPa": 148}, "ground_state": {"method": "r²SCAN", "program": "dft", "energy_above_hull_meV_per_atom": 0, "band_gap_eV": 3.64, "magnetic_order": "antiferromagnetic", "kind_of_order_is_decided_in_this_method": false}, "notes_on_the_results": {"notes": ["With 2% less and more volume (steps of 0.02 in ln V), and the shape and atoms relaxed, in the same magnetic order, the pressure changes by +3.13 and −2.78 GPa, which is a bulk modulus of 148 GPa. Each 1% of volume changes a by 0.60%, b by 0.15% and c by 0.31%, and the angles too.", "The r²SCAN gap changes by +11 meV when squeezed and by −24 meV when stretched. Those make no single slope. The squeezed side alone gives a dE/d ln V of −0.57 eV and the stretched side −1.22, and neither counts as a result.", "The least direct gap changes by +21 meV when squeezed and by −37 meV when stretched. Those make no single slope. The squeezed side alone gives a dE/d ln V of −1.06 eV and the stretched side −1.87, and neither counts as a result.", "The integral of the spin density's size, which is 0.83 μB per atom, changes by −0.03% when squeezed and by +0.03% when stretched, so d ln m/d ln V is 0.02.", "The remaining notes are on the crystal's structure and ground state.", "The magnetic order is undecided, since the lowest states are too close to rank with confidence."]}, "run_times": {"this_property": ["r²SCAN relaxation in a fixed cell, 9 runs (34 atoms, 120 k-points, spin-polarised): from 2.9 min (4 steps) to 5.5 min (6 steps) on 16 vCPUs (AMD EPYC), summing to 38 min.", "r²SCAN single point with band energies, 3 runs (34 atoms, 120 k-points, spin-polarised): from 80 s (bands at 27 k-points) to 85 s (bands at 28 k-points) on 16 vCPUs (AMD EPYC), summing to 4.1 min.", "Together these used 11 vCPU-hours."]}}